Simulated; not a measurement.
{"material": "amorphous SiO₂/largely crystalline HfO₂ with an oxide layer of 75% Sn and 25% Na", "family": "dipole layers between amorphous silica and largely crystalline hafnia", "design": {"dopant": "Na", "codopant": "Sn", "share": 75}, "added_cations_1e14_per_cm2": {"Na": 1.81, "Sn": 5.44}, "method": "Learned potentials made this structure. NEP89 quenched the two films, and PET-MAD relaxed them, and then, with every mass set to 25 u, melted the middle of the stack at 5000 K, held it at 3200 K for 4.5 ps, cooled it to 1400 K in 9 ps and then to 100 K, and relaxed it. r²SCAN at 500 eV (PAW, Γ point, dipole correction) then relaxed it for up to 12 steps, towards 0.12 eV/Å. Atoms tagged 0 stayed where the potentials put them, and those tagged 2 moved as one body. The undoped stacks' and crystalline oxides' values were calculated beforehand in the DFT code, with the same PAW files. A threshold shift is the vacuum step of a blank, which is the same stack with a layer of HfO₂, less this stack's.", "check_against_measurements": "This method missed its check: for six elements, differences between mean shifts were 0.32 V off, where 0.25 was allowed and predicting no change gives 0.44. That supports a large change's direction, and not its size. The other quantities are unchecked. No measured shift was compared for Na. No measured shift was compared for Sn.", "limits": "There is no silicon channel, gate metal or fixed charge, and the layer was put at the interface by hand. The potentials have no explicit long-range electrostatics. PET-MAD's energies favour large dipoles more than r²SCAN's do, so it probably exaggerates differences between layers. The slab's free faces can set its gap. The melt's height is fixed by an assumed volume for each oxide, which the added thickness mostly repeats.", "note": "This is one small glass. Its step scatters from glass to glass by 0.6 to 1.2 V, depending on the layer, so only the mean of many is a prediction. A state's shares are as the DFT code divides it among the atoms, and another division would give other shares.", "zero_of_the_shifts": "The blank only adds HfO₂ to HfO₂, which should shift nothing, yet its vacuum step lies 0.26 ± 0.05 V from that of the stack with no layer, for an unknown cause. So the zero of these shifts is unsure by about that much, and those from the blank were mostly more negative than the measured ones.", "threshold_shift_of_all_cells_V": {"mean": -0.454, "standard_error": 0.077, "cells": 123, "mean_from_the_stack_with_no_layer": -0.196}, "r2SCAN": {"vacuum_step_hafnia_less_silica_eV": -0.521, "slab_gap_eV": 2.85, "highest_filled_state_shares": {"O": 0.95, "Si": 0.0, "Hf": 0.05, "Sn": 0.0, "Na": 0.0}, "lowest_empty_state_shares": {"O": 0.59, "Si": 0.03, "Hf": 0.03, "Sn": 0.35, "Na": 0.0}, "threshold_shift_V": -0.972, "largest_force_left_eV_per_angstrom": 0.061, "dopants": {"Na": {"effective_coordination_number": 5.17, "oxygen_bond_angstrom": 2.386, "share_of_its_oxygens_on_Si": 0.5, "share_of_its_oxygens_on_Hf": 0.75}, "Sn": {"effective_coordination_number": 4.51, "oxygen_bond_angstrom": 1.992, "share_of_its_oxygens_on_Si": 0.33, "share_of_its_oxygens_on_Hf": 0.48}}, "Si_O_Si_bridges": 40, "oxygens_on_one_Si": 16, "O_O_bonds": 0}, "HSE06_on_that_structure": {"vacuum_step_hafnia_less_silica_eV": -0.609, "slab_gap_eV": 3.955}, "structure_from_the_learned_potentials": {"cell_angstrom": [10.5, 10.5, 29.0], "elements": "O Si Si O O Si Si O O Si O O Si O O O O O Si O O O O O O O O O Si O O Si O O O Si Si O O O Si O O O Si O O Si O O Si Si Si O Si O O O O Si O O Si Si Si O Si Si O O O O Hf Hf O Hf Hf O O O Hf Hf O O O O O O O O O O Hf O O O Hf Hf Hf O O O O O O Hf O Hf O O O O O O O O O Hf Hf Hf O O O Hf O O O Hf O O Hf Hf Hf O O Hf O O Hf O O Hf O Hf Sn O O Na O O O Sn O O O O O O Na O Sn Sn Sn O Sn", "tags": "100010111110100100110000101010101110111100001000010111000110101000100110121112112212122212122221121221112221121211222221211111121211212222111122111111111111111111111", "positions_angstrom": [[10.458, 0.156, 9.889], [2.773, 7.508, 6.101], [5.548, 6.995, 6.905], [3.584, 1.217, 7.846], [2.452, 1.138, 10.031], [3.217, 6.475, 8.611], [9.667, 5.6, 10.62], [1.363, 0.294, 12.199], [4.635, 10.256, 9.989], [5.196, 10.048, 11.535], [7.499, 2.624, 9.292], [2.497, 7.604, 7.7], [2.692, 0.625, 13.11], [8.548, 8.969, 5.943], [0.393, 4.509, 6.679], [8.664, 2.61, 15.305], [6.854, 7.806, 7.417], [10.115, 5.268, 9.042], [3.908, 1.087, 9.41], [0.578, 6.101, 11.266], [9.142, 8.653, 8.513], [6.147, 5.694, 6.143], [2.276, 0.732, 5.713], [8.913, 0.657, 7.48], [0.472, 2.471, 10.862], [10.33, 0.14, 5.335], [9.686, 7.061, 16.177], [8.212, 4.478, 7.386], [8.797, 8.301, 15.603], [4.796, 1.503, 5.563], [9.221, 4.275, 11.448], [2.027, 4.667, 6.633], [2.975, 6.731, 10.169], [8.476, 9.542, 12.049], [4.831, 2.317, 9.896], [0.05, 9.358, 8.933], [6.009, 3.317, 9.454], [3.961, 10.25, 12.587], [6.352, 0.638, 11.905], [8.048, 7.794, 14.276], [6.69, 4.342, 6.844], [7.545, 0.778, 5.219], [4.416, 7.71, 5.948], [2.776, 3.269, 6.223], [7.918, 0.424, 11.481], [5.593, 3.934, 7.986], [2.401, 5.958, 5.665], [9.656, 5.201, 7.495], [9.346, 6.672, 6.884], [8.762, 1.719, 12.027], [8.824, 0.057, 5.948], [1.054, 0.976, 10.758], [1.629, 7.296, 10.96], [0.907, 8.325, 9.911], [1.202, 10.078, 6.041], [2.55, 5.073, 8.121], [4.798, 6.534, 8.265], [8.5, 6.702, 10.87], [5.894, 4.565, 10.481], [6.364, 1.635, 5.976], [6.211, 6.316, 12.703], [6.475, 1.238, 7.559], [9.892, 2.9, 11.991], [3.366, 1.736, 6.33], [7.773, 1.135, 8.542], [0.888, 9.844, 7.631], [4.357, 4.791, 16.062], [8.456, 7.984, 7.209], [6.737, 3.186, 5.731], [4.1, 6.187, 15.276], [7.814, 0.2, 9.831], [1.851, 8.677, 5.447], [5.206, 2.876, 19.739], [4.509, 2.185, 23.355], [5.94, 4.891, 20.076], [8.018, 1.329, 19.832], [0.945, 0.147, 19.122], [2.758, 1.037, 23.779], [6.194, 3.189, 13.062], [2.172, 7.78, 12.41], [2.756, 10.103, 22.252], [6.261, 10.101, 22.25], [9.954, 5.168, 20.142], [4.508, 3.438, 21.773], [5.236, 7.577, 19.04], [6.26, 8.728, 23.72], [9.759, 8.728, 23.731], [8.019, 8.69, 21.768], [1.264, 5.316, 14.732], [2.756, 6.29, 23.78], [0.728, 3.458, 17.153], [4.508, 0.714, 21.964], [9.756, 4.848, 22.256], [8.008, 5.966, 21.96], [6.259, 1.036, 23.778], [0.304, 0.741, 17.227], [7.042, 8.407, 18.558], [4.508, 7.436, 23.352], [8.152, 4.756, 19.098], [1.0, 8.69, 21.768], [8.011, 3.44, 21.771], [9.731, 0.251, 20.169], [7.015, 10.011, 19.727], [6.244, 1.693, 20.743], [1.007, 0.717, 21.963], [2.755, 4.849, 22.258], [4.507, 5.963, 21.965], [0.794, 7.054, 19.827], [7.997, 0.976, 17.719], [6.26, 3.478, 23.726], [1.78, 2.002, 19.253], [8.01, 0.717, 21.96], [2.342, 9.738, 17.604], [2.765, 7.375, 19.559], [1.007, 3.439, 21.776], [2.754, 8.729, 23.72], [6.258, 6.288, 23.778], [8.01, 2.184, 23.353], [6.258, 4.85, 22.255], [3.723, 9.076, 18.846], [4.509, 8.688, 21.768], [5.849, 1.279, 15.382], [1.922, 8.027, 15.344], [7.574, 7.77, 12.394], [8.914, 4.558, 17.276], [1.015, 5.788, 18.242], [3.335, 3.623, 15.504], [8.01, 7.436, 23.351], [4.613, 1.724, 18.226], [9.754, 3.476, 23.73], [1.186, 9.738, 15.852], [0.958, 3.738, 19.299], [1.005, 7.437, 23.352], [2.726, 4.683, 20.122], [9.755, 6.284, 23.78], [9.758, 10.098, 22.253], [9.758, 1.033, 23.781], [1.006, 5.964, 21.964], [4.255, 5.907, 19.43], [7.904, 6.686, 18.962], [2.254, 0.4, 14.665], [0.126, 5.428, 16.512], [2.758, 3.479, 23.731], [1.007, 2.183, 23.358], [6.791, 2.918, 14.869], [0.241, 8.618, 18.98], [0.233, 3.121, 13.37], [6.183, 6.843, 10.02], [9.829, 9.505, 15.283], [4.163, 4.993, 17.7], [5.324, 9.545, 17.646], [5.249, 4.719, 12.371], [9.532, 2.782, 19.162], [5.908, 4.331, 15.906], [6.992, 3.059, 18.8], [3.069, 2.201, 12.949], [7.745, 8.735, 16.763], [5.89, 8.6, 11.563], [2.677, 2.001, 16.974], [2.726, 10.144, 20.142], [2.102, 3.647, 13.862], [9.491, 2.319, 17.078], [6.058, 0.792, 17.227], [3.29, 5.046, 12.859], [2.616, 6.749, 14.065]]}, "structure_after_r2SCAN": {"cell_angstrom": [10.5, 10.5, 29.0], "elements": "O Si Si O O Si Si O O Si O O Si O O O O O Si O O O O O O O O O Si O O Si O O O Si Si O O O Si O O O Si O O Si O O Si Si Si O Si O O O O Si O O Si Si Si O Si Si O O O O Hf Hf O Hf Hf O O O Hf Hf O O O O O O O O O O Hf O O O Hf Hf Hf O O O O O O Hf O Hf O O O O O O O O O Hf Hf Hf O O O Hf O O O Hf O O Hf Hf Hf O O Hf O O Hf O O Hf O Hf Sn O O Na O O O Sn O O O O O O Na O Sn Sn Sn O Sn", "tags": "100010111110100100110000101010101110111100001000010111000110101000100110121112112212122212122221121221112221121211222221211111121211212222111122111111111111111111111", "positions_angstrom": [[10.438, 0.171, 9.857], [2.773, 7.508, 6.101], [5.548, 6.995, 6.905], [3.584, 1.217, 7.846], [2.426, 1.206, 10.004], [3.217, 6.475, 8.611], [9.67, 5.588, 10.612], [1.342, 0.245, 12.126], [4.596, 10.275, 9.954], [5.171, 10.037, 11.483], [7.506, 2.623, 9.286], [2.497, 7.604, 7.7], [2.672, 0.578, 13.031], [8.548, 8.969, 5.943], [0.393, 4.509, 6.679], [8.602, 2.426, 15.078], [6.854, 7.806, 7.417], [10.115, 5.268, 9.042], [3.888, 1.12, 9.407], [0.571, 6.102, 11.259], [9.142, 8.653, 8.513], [6.147, 5.694, 6.143], [2.276, 0.732, 5.713], [8.913, 0.657, 7.48], [0.426, 2.472, 10.843], [10.33, 0.14, 5.335], [9.63, 6.936, 16.069], [8.212, 4.478, 7.386], [8.766, 8.174, 15.472], [4.796, 1.503, 5.563], [9.208, 4.277, 11.451], [2.027, 4.667, 6.633], [2.967, 6.726, 10.164], [8.441, 9.536, 12.052], [4.825, 2.335, 9.898], [0.05, 9.358, 8.933], [6.014, 3.318, 9.447], [3.939, 10.19, 12.538], [6.315, 0.628, 11.887], [8.025, 7.622, 14.16], [6.69, 4.342, 6.844], [7.545, 0.778, 5.219], [4.416, 7.71, 5.948], [2.776, 3.269, 6.223], [7.88, 0.409, 11.47], [5.593, 3.934, 7.986], [2.401, 5.958, 5.665], [9.656, 5.201, 7.495], [9.346, 6.672, 6.884], [8.712, 1.712, 12.0], [8.824, 0.057, 5.948], [1.032, 0.989, 10.723], [1.626, 7.295, 10.954], [0.907, 8.333, 9.912], [1.202, 10.078, 6.041], [2.55, 5.073, 8.121], [4.798, 6.534, 8.265], [8.488, 6.682, 10.813], [5.903, 4.582, 10.445], [6.364, 1.635, 5.976], [6.092, 6.371, 12.601], [6.475, 1.238, 7.559], [9.847, 2.88, 11.978], [3.366, 1.736, 6.33], [7.773, 1.135, 8.542], [0.888, 9.844, 7.631], [4.33, 4.619, 15.95], [8.456, 7.984, 7.209], [6.737, 3.186, 5.731], [4.11, 6.034, 15.184], [7.789, 0.191, 9.821], [1.851, 8.677, 5.447], [5.088, 2.688, 19.467], [4.367, 1.996, 23.11], [5.844, 4.712, 19.866], [7.893, 1.167, 19.607], [0.843, 0.008, 18.941], [2.616, 0.847, 23.534], [6.203, 3.19, 12.926], [2.184, 7.756, 12.398], [2.614, 9.913, 22.006], [6.119, 9.912, 22.004], [9.817, 5.004, 19.904], [4.366, 3.248, 21.528], [5.131, 7.412, 18.883], [6.118, 8.539, 23.474], [9.617, 8.538, 23.486], [7.877, 8.5, 21.523], [1.248, 5.258, 14.595], [2.614, 6.1, 23.535], [0.642, 3.292, 16.92], [4.366, 0.524, 21.719], [9.614, 4.658, 22.01], [7.866, 5.776, 21.715], [6.117, 0.847, 23.533], [0.204, 0.591, 17.048], [6.916, 8.219, 18.327], [4.366, 7.246, 23.106], [8.019, 4.578, 18.89], [0.858, 8.5, 21.523], [7.869, 3.25, 21.526], [9.594, 0.073, 19.934], [6.862, 9.85, 19.446], [6.098, 1.507, 20.491], [0.865, 0.527, 21.717], [2.613, 4.659, 22.013], [4.365, 5.774, 21.72], [0.688, 6.905, 19.602], [7.902, 0.846, 17.487], [6.118, 3.288, 23.481], [1.706, 1.863, 19.029], [7.868, 0.527, 21.714], [2.256, 9.634, 17.442], [2.654, 7.229, 19.312], [0.865, 3.249, 21.53], [2.612, 8.539, 23.474], [6.116, 6.098, 23.533], [7.868, 1.994, 23.108], [6.116, 4.66, 22.01], [3.635, 8.921, 18.655], [4.367, 8.499, 21.523], [5.812, 1.038, 15.127], [1.96, 7.942, 15.285], [7.545, 7.749, 12.304], [8.814, 4.368, 17.066], [0.913, 5.62, 18.027], [3.288, 3.483, 15.375], [7.868, 7.246, 23.106], [4.567, 1.463, 17.971], [9.612, 3.286, 23.484], [1.14, 9.644, 15.701], [0.849, 3.584, 19.083], [0.863, 7.247, 23.107], [2.581, 4.551, 19.898], [9.613, 6.094, 23.535], [9.616, 9.908, 22.008], [9.616, 0.843, 23.535], [0.864, 5.775, 21.719], [4.156, 5.756, 19.285], [7.772, 6.493, 18.669], [2.225, 0.358, 14.577], [0.021, 5.259, 16.323], [2.616, 3.289, 23.486], [0.865, 1.993, 23.112], [6.721, 2.716, 14.712], [0.156, 8.462, 18.742], [0.2, 3.059, 13.351], [6.164, 6.824, 9.988], [9.808, 9.343, 15.092], [4.124, 4.768, 17.579], [5.202, 9.272, 17.335], [5.226, 4.722, 12.316], [9.426, 2.613, 18.95], [5.867, 4.131, 15.764], [6.871, 2.888, 18.57], [3.041, 2.147, 12.824], [7.684, 8.669, 16.576], [5.888, 8.609, 11.442], [2.613, 1.825, 16.793], [2.612, 9.984, 19.929], [2.084, 3.584, 13.75], [9.402, 2.166, 16.868], [5.998, 0.505, 16.971], [3.263, 4.988, 12.748], [2.628, 6.67, 14.011]]}, "run_times": ["melt and quench of 2 cells with the learned potential PET-MAD, 64 runs (165 atoms): 2,116 to 9,102 s each on 4 vCPUs (AMD EPYC, Intel Xeon).", "r²SCAN relaxation, 128 runs (165 atoms): 138 to 1,027 s each on 16 vCPUs (AMD EPYC, Intel Xeon).", "HSE06 single point, 4 runs (165 atoms): 750 to 912 s each on 16 vCPUs (Intel Xeon)."]}